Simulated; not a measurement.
{"material": "amorphous Sb₂Te", "nominal_atomic_percent": {"Sb": 66.67, "Te": 33.33}, "how_its_cells_were_made": "A learned potential (a NEP) cooled 6 melts of about 99 atoms (starting temperature 1200 K) at 2.1 K/ps, under 0.3 GPa, and another, PET-MAD, annealed them. VASP, in r²SCAN+rVV10 without spin, then relaxed each glass's atoms and volume at 0 K. The melts were cooled under a load, which was chosen to bring six trial glasses near their measured densities. So fast a quench leaves more disorder than a real glass has, and the composition may really crystallise or unmix.", "cell": "Number 2 of 2. One cell's values scatter about the glass's.", "atoms_in_the_cell": {"Sb": 66, "Te": 33}, "structure": {"method": "A learned potential's quench, last relaxed in r²SCAN+rVV10 by our DFT code.", "cubic_cell_side_angstrom": 15.008, "positions_angstrom": {"Sb": [[6.57, 6.01, 3.67], [12.73, 1.8, 2.8], [0.91, 11.16, 2.44], [1.9, 6.88, 13.28], [12.99, 5.84, 4.55], [5.25, 14.77, 14.67], [10.95, 4.62, 11.53], [11.15, 4.21, 8.64], [14.34, 4.74, 2.29], [0.09, 5.06, 10.49], [6.69, 2.45, 7.03], [4.69, 9.54, 4.53], [8.17, 5.1, 12.14], [0.49, 5.34, 6.49], [0.17, 12.61, 10.28], [4.14, 10.02, 8.49], [13.0, 10.84, 6.02], [2.58, 4.01, 8.22], [13.19, 10.54, 10.34], [11.15, 5.23, 0.78], [9.37, 13.84, 14.22], [4.33, 11.17, 0.27], [5.3, 5.29, 13.81], [9.03, 5.84, 7.44], [7.69, 13.99, 9.02], [8.23, 10.75, 14.64], [2.08, 9.29, 0.62], [12.02, 3.19, 5.3], [4.15, 6.03, 9.6], [14.92, 9.15, 8.27], [11.97, 7.36, 11.52], [0.63, 1.65, 4.29], [10.61, 11.16, 4.39], [7.42, 8.85, 3.69], [12.47, 11.36, 13.33], [10.6, 9.18, 14.19], [8.28, 10.62, 10.1], [3.18, 0.14, 12.69], [6.29, 11.34, 12.12], [3.72, 11.78, 3.0], [2.08, 2.27, 14.26], [7.93, 2.22, 12.43], [10.72, 0.29, 6.33], [1.65, 13.16, 14.14], [1.7, 4.33, 3.99], [14.13, 14.21, 13.24], [14.3, 2.1, 13.55], [10.59, 6.78, 3.2], [7.01, 0.49, 4.5], [6.47, 4.25, 9.39], [11.48, 11.69, 8.36], [3.21, 4.58, 11.94], [7.03, 14.1, 12.49], [4.23, 3.34, 5.79], [12.75, 14.24, 8.15], [14.24, 2.22, 10.63], [6.07, 8.86, 0.51], [1.95, 11.17, 12.04], [4.36, 0.02, 3.24], [14.59, 8.89, 3.87], [13.02, 6.44, 8.96], [8.68, 9.78, 6.15], [9.28, 8.42, 11.71], [10.13, 2.65, 1.71], [11.56, 0.3, 10.62], [11.79, 14.2, 3.83]], "Te": [[5.25, 6.07, 6.12], [14.42, 5.44, 13.23], [8.64, 13.38, 6.28], [1.77, 1.6, 9.58], [5.04, 8.04, 13.01], [14.65, 7.4, 1.36], [8.05, 11.65, 2.31], [14.99, 9.72, 13.56], [1.59, 0.65, 1.54], [5.4, 2.25, 10.98], [3.07, 5.22, 0.64], [10.35, 12.88, 11.64], [3.73, 7.26, 2.46], [8.56, 14.55, 2.26], [14.27, 2.36, 6.85], [8.53, 5.91, 14.96], [5.22, 11.6, 6.41], [14.22, 13.24, 5.06], [9.19, 1.38, 9.32], [1.62, 7.96, 10.27], [10.77, 7.94, 6.64], [8.85, 4.52, 4.9], [2.86, 0.37, 5.66], [5.41, 2.7, 3.07], [5.36, 0.16, 7.96], [12.71, 13.3, 0.53], [1.62, 8.01, 5.94], [11.8, 9.41, 2.41], [4.44, 12.33, 10.13], [6.51, 2.32, 14.89], [1.34, 11.61, 7.83], [10.56, 1.55, 14.12], [6.56, 8.55, 9.16]]}}, "density": {"method": "The volume that VASP's r²SCAN+rVV10 gave after the learned potential's quench.", "known_error": "It was about 4% under the measured density in 32 chalcogenide glasses and films.", "g_per_cm3": 6.02}, "thermal_conductivity": {"method": "Calculated by the harmonic theory of Allen and Feldman, in r²SCAN+rVV10 without spin, by our plane-wave PAW DFT code. That relaxed the cell's atoms again at its volume, to 0.003 eV/Å, and found its force constants by perturbation theory, at 300 eV and Γ. They were interpolated to 4×4×4 wavevectors. The long-ranged forces of the Born charges are left out in this cell, where the filled and empty levels at that k-point, which may be a defect's, lie within 0.5 eV, and the levels there are smeared by 0.05 eV. A mode's diffusivity sums its couplings to the others by the heat flux, and we gave that sum's delta function a Gaussian's standard deviation of 0.27 meV, which is four spacings of the lower half of the modes. The modes have Bose–Einstein statistics, and the structure is frozen at every temperature. Anharmonicity, the long free paths of sound waves, any electrons' heat and a film's interfaces are left out.", "known_error": "It usually reads low, and it failed its check on changes. For about 35 chalcogenide glasses and films at room temperature, it gave a median of about 0.75 of the measured value, and 0.6 to 1.15 for eight in ten. Most bulk selenides read about 0.7, as did Ge₂Sb₂Te₅, the best-measured film, while one laboratory's films and two Te-rich glasses mostly read high. It followed the changes among bulk Ge–Ga–Se glasses, but among like tellurides it did worse than assuming none. Other temperatures are unchecked, and many such glasses soften or crystallise below 600 K.", "cautions": ["Some of these results are doubtful; see the notes after them."], "at_300_k_w_per_m_k": 0.183, "along_x_y_and_z_at_300_k_w_per_m_k": [0.187, 0.185, 0.178], "by_temperature_w_per_m_k": {"100 K": 0.171, "150 K": 0.178, "200 K": 0.181, "250 K": 0.182, "300 K": 0.183, "400 K": 0.184, "500 K": 0.184, "600 K": 0.184}, "notes_on_the_results": {"cautions": ["In this cell, some interpolated modes away from Γ are imaginary, and are left out."]}}, "notes_on_the_results": {"remarks": ["2 of the 6 melts showed Bragg peaks at first, and ended amorphous only when cooled again, faster.", "4 of the 6 melts ended with crystallites or stacked layers, and are left out."]}, "run_times": ["r²SCAN+rVV10 relaxation, perturbation theory and Allen–Feldman sums in our DFT code (99 atoms): 2,837 s on 16 vCPUs (AMD EPYC)."]}